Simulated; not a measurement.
{"formula": "Cs2SO4", "space_group": "Pnma", "property": "the electronic and static permittivities, Born charges and optical vibrations at Γ", "method": {"name": "the dielectric response, starting from the crystal as relaxed in BLYP", "program": "our DFT code", "run_in": "BLYP", "as_run": ["Our DFT code calculated the response to a field and the vibrations at Γ by perturbation theory in BLYP, for the relaxed crystal."], "by_quantity": ["birefringence: BLYP, of the electrons alone, at long wavelengths; in size", "refractive index: BLYP, of the electrons alone, at long wavelengths"], "in_general": "Perturbation theory gives the electronic permittivity and, except in most magnets, the Born charges. Where it can't take the ground state's functional, another stands in. Harmonic vibrations give the ions' part. Against measurements, r²SCAN's electronic permittivity was typically 5% off (HSE06's 2%), at worst 31% high or 66% low, and the top frequency 3%. Across 120 crystals, r²SCAN's static permittivity was typically 4% off below 20, and 21% above. Our DFT code gives the electrons' response and force constants. A repeat uses VASP. Our own scripts take slopes where runs give only forces or Berry phases, impose symmetry and sum rules, find the modes, and apply Gonze and Lee's formulas."}, "notes": ["Our DFT code calculated the response to a field and the vibrations at Γ by perturbation theory in BLYP, for the relaxed crystal."], "values": {"electronic_permittivity": 2.39, "static_permittivity": 9.2, "refractive_index": 1.546, "birefringence": 0.009, "lowest_optical_vibration_at_Γ_in_cm⁻¹": 27, "highest_vibration_at_Γ_without_the_longitudinal_shift_in_cm⁻¹": 1050, "highest_vibration_at_Γ_with_the_longitudinal_shift_in_cm⁻¹": 1066}, "structure": {"cell": {"a": 8.595, "b": 6.453, "c": 11.437}, "sites": [["Cs", "4c", 0.0019, 0.25, 0.1973], ["Cs", "4c", 0.3267, 0.25, 0.9138], ["S", "4c", 0.2651, 0.25, 0.5851], ["O", "4c", 0.2029, 0.25, 0.4611], ["O", "4c", 0.44, 0.25, 0.5838], ["O", "8d", 0.2066, 0.0587, 0.6474]], "relaxed_in": "BLYP", "starting_structure": "a measured one from the Crystallography Open Database"}, "notes_on_the_results": {"notes": ["Electronic permittivity ε∞, with the ions held: 2.38 along a, 2.40 along b and 2.39 along c, with a mean of 2.39. Well below the gap and above the vibrations, the mean gives a refractive index of 1.546, and the birefringence is 0.009.", "Born charges in e, as means over directions: Cs1 +1.36, Cs2 +1.32, S +3.17, O1 −1.48 (principal values −2.22, −1.12 and −1.09), O2 −1.41 (principal values −2.20, −1.04 and −1.00), O3 −1.48 (principal values −2.31, −1.07 and −1.05).", "Static permittivity, with the ions free and the cell held: 9.21 along a, 9.67 along b and 8.60 along c, with a mean of 9.16. Of the 6.77 that the ions add to the mean, 1.44 comes from the vibration at 76 cm⁻¹ (kinetic energy 48% O, 32% Cs and 19% S), 0.88 from that at 76 cm⁻¹ (57% Cs, 32% O and 11% S) and 0.79 from that at 50 cm⁻¹ (48% O and 48% Cs). The lowest vibration that adds 0.1 or more is at 44 cm⁻¹ (95% Cs), and adds 0.34. The polar vibrations' mean frequency, weighted by what each adds and taken over inverse squares, is 68 cm⁻¹.", "Optical vibrations at Γ, without the longitudinal shift, run from 27 to 1050 cm⁻¹, and number 81. The lowest one's kinetic energy is 71% Cs and 24% O, and the highest one's 53% O and 47% S. With the field that a long polar wave brings, the highest frequency in any direction is 1066 cm⁻¹."]}, "run_times": {"this_calculation": ["Our DFT code, BLYP DFPT Γ-point phonons, permittivity and Born charges with their ground state (28 atoms, 18 k-points, 18-point k-mesh for the density and further k-points of its own for the field's response): 55 s on 16 vCPUs (AMD EPYC)."]}}